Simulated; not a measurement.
{"material": "amorphous Si₇₈Zn₂₂ oxide", "family": "silicate glasses and oxynitrides", "design": {"base": "Si", "second": "Zn", "second_percent": 22, "third": null, "third_percent": 0, "fourth": null, "fourth_percent": 0, "nitrogen": 0}, "nominal_atomic_percent": {"O": 64.03, "Si": 28.06, "Zn": 7.91}, "method": "One cell of this glass, which learned potentials quenched from the melt and DFT then relaxed. One cell's values scatter about the glass's. Springs kept the hot anions from pairing. So fast a quench leaves more disorder than a real glass has, and the composition may really crystallise or unmix. VASP then calculated the cells in r²SCAN+rVV10 at one k-point, without spin. A cell counts as relaxed if no force is over 0.15 eV/Å. A learned potential proposes how the ions follow a strain or a field, and directions in which it slides are pinned. That can leave one cell's modulus a fifth too high. The moduli are Voigt's averages, an upper bound. Neighbours are counted within 1.32 times the cation's usual distance to its three nearest anions, and their means are over the cations. The mean bond length averages each kind of bond's median. The formation energy is from the elements' crystals and molecules, whose runs had their own cutoff and k-meshes, with no correction. The electrons' responses are plain r²SCAN's. The spectrum is of independent electrons on a finer mesh, with the empty bands raised by HSE06's shift. Tauc's line is fitted where α is 30,000 to 200,000 per cm, and no gap is given where it ends well below the cells' lowest transitions. The index is at 633 nm, from ε∞ in a finite field, with that spectrum's dispersion.", "check_against_measurements": {"summary": "Against measurements on dense films and bulk glasses of oxides and oxynitrides, this method's mean error, and its root-mean-square error in a change, were: density 1% low and 5% (45 cases); Young's modulus 18% low and 21% (29 cases); index 1% high and 3% (34 cases); dielectric constant κ 3% low and 37% (76 cases); Tauc gap 13% low and 23% (31 cases, and 1 with no value). Over amorphous materials of all sorts, they were 1% high and 2% for 50 bond lengths, and 1% high and 13% for 53 coordination numbers. No formation energy or thermal conductivity was compared.", "properties": {"density": {"bar": "met", "least_change_taken_as_resolved": "12%"}, "Young's modulus": {"bar": "missed, with an error in a change of 21% (23% among films), against a bar of 11% and 64% for predicting no change", "least_change_taken_as_resolved": "26%"}, "refractive index": {"bar": "missed, with an error in a change of 4.1% among films, against a bar of 3.5% and 19% for predicting no change", "least_change_taken_as_resolved": "7%"}, "dielectric constant κ": {"bar": "missed, with an error in a change of 37% (45% among films), against a bar of 15% and 90% for predicting no change", "least_change_taken_as_resolved": "57%"}, "Tauc gap": {"bar": "missed, with an error in a change of 23%, against a bar of 9% and 39% for predicting no change", "least_change_taken_as_resolved": "26%"}, "mean bond length": {"bar": "missed, with an error in a change of 2.7% among films, against a bar of 2% and 22% for predicting no change", "least_change_taken_as_resolved": "4%"}, "mean coordination number": {"bar": "missed, with an error in a change of 13% (15% among films), against a bar of 10% and 69% for predicting no change", "least_change_taken_as_resolved": "17%"}}}, "atoms_in_the_cell": {"O": 64, "Si": 28, "Zn": 8}, "density_g_per_cm3": 2.494, "youngs_modulus_gpa": 50.989, "mean_coordination": 3.944, "mean_bond_length_angstrom": 1.69, "formation_energy_ev_per_atom": -2.696, "static_dielectric_constant": 4.406, "refractive_index": 1.49, "tauc_gap_ev": 4.85, "bulk_modulus_gpa": 30.156, "shear_modulus_gpa": 20.928, "electronic_dielectric_constant": 2.191, "hse06_gap_between_levels_at_gamma_ev": 5.143, "failures": [], "structure_from_the_learned_potential": {"cubic_cell_side_angstrom": 11.638, "positions_angstrom": {"O": [[8.231, 5.928, 6.218], [2.575, 7.153, 9.94], [10.752, 6.434, 6.762], [1.65, 0.783, 4.166], [2.313, 9.152, 0.17], [9.432, 0.925, 3.259], [4.88, 2.434, 7.28], [7.115, 0.582, 10.65], [1.883, 10.153, 5.434], [1.833, 5.475, 5.349], [8.489, 1.739, 0.942], [4.749, 6.933, 5.823], [0.769, 4.142, 1.023], [0.696, 3.349, 4.347], [10.49, 5.947, 1.038], [8.226, 5.918, 10.002], [1.8, 11.581, 1.086], [7.342, 1.232, 4.914], [4.225, 10.455, 1.481], [6.599, 11.625, 1.531], [5.996, 9.93, 11.261], [2.167, 7.684, 4.525], [9.893, 1.616, 8.015], [2.75, 3.134, 6.097], [0.535, 4.092, 6.974], [5.983, 2.386, 0.63], [10.069, 5.636, 4.38], [4.731, 4.664, 0.373], [2.632, 2.28, 8.665], [4.23, 9.243, 4.525], [8.357, 9.711, 7.027], [7.859, 3.414, 7.165], [2.283, 4.417, 10.207], [8.245, 7.196, 2.784], [0.985, 2.24, 10.844], [6.278, 10.407, 8.651], [11.109, 1.896, 1.448], [1.294, 6.716, 0.43], [8.245, 10.378, 4.354], [6.414, 6.551, 1.07], [3.606, 2.4, 11.16], [5.609, 6.471, 10.209], [10.292, 3.512, 11.11], [8.284, 9.873, 9.783], [6.151, 4.331, 5.501], [3.461, 5.529, 3.344], [5.662, 3.469, 9.864], [0.455, 0.675, 6.549], [2.999, 0.602, 6.548], [0.85, 6.043, 2.868], [10.129, 2.726, 5.983], [6.451, 9.068, 2.051], [0.605, 5.908, 8.822], [10.027, 4.376, 8.23], [9.327, 8.098, 5.261], [2.184, 9.603, 2.8], [7.157, 7.816, 8.465], [3.946, 7.164, 0.523], [6.668, 8.671, 5.447], [6.394, 5.428, 7.981], [9.702, 0.164, 5.718], [3.221, 5.424, 8.081], [9.416, 3.552, 2.7], [5.718, 7.154, 3.547]], "Si": [[11.579, 2.984, 0.212], [6.787, 7.512, 2.313], [9.548, 2.059, 2.095], [5.016, 3.23, 11.285], [8.583, 0.323, 4.531], [5.169, 6.189, 0.116], [1.73, 0.148, 5.599], [11.307, 5.244, 7.696], [2.615, 10.258, 1.351], [7.155, 4.849, 6.656], [5.783, 10.258, 1.203], [9.606, 6.554, 5.601], [5.315, 8.092, 4.85], [2.605, 9.238, 4.297], [3.304, 2.052, 7.188], [9.427, 3.089, 7.472], [2.111, 6.18, 3.851], [2.527, 7.592, 11.516], [6.893, 10.702, 10.159], [8.183, 9.223, 5.481], [6.933, 6.42, 9.266], [7.561, 9.373, 8.38], [7.04, 1.187, 0.531], [2.368, 2.778, 10.205], [10.577, 1.171, 6.559], [1.419, 3.89, 5.628], [0.434, 5.702, 1.325], [2.163, 5.73, 9.292]], "Zn": [[1.034, 0.92, 2.449], [6.268, 2.177, 6.031], [9.326, 5.708, 2.562], [4.803, 4.197, 8.41], [10.514, 3.741, 4.268], [3.132, 6.401, 6.491], [5.013, 5.365, 4.361], [9.494, 5.179, 11.081]]}}, "structure_relaxed_by_dft": {"cubic_cell_side_angstrom": 11.582, "positions_angstrom": {"O": [[8.214, 5.865, 6.172], [2.574, 7.149, 9.876], [10.724, 6.371, 6.755], [1.723, 0.748, 4.189], [2.288, 9.164, 0.157], [9.427, 0.931, 3.233], [4.889, 2.421, 7.247], [7.024, 0.607, 10.595], [1.863, 10.058, 5.448], [1.8, 5.387, 5.306], [8.485, 1.701, 0.907], [4.721, 6.851, 5.777], [0.78, 4.153, 0.99], [0.67, 3.243, 4.325], [10.426, 5.943, 0.992], [8.185, 5.938, 9.897], [1.777, 11.573, 1.149], [7.341, 1.222, 4.882], [4.189, 10.415, 1.523], [6.556, 0.013, 1.542], [5.945, 9.888, 11.226], [2.154, 7.604, 4.552], [9.817, 1.557, 7.998], [2.742, 3.059, 6.068], [0.539, 4.019, 6.962], [5.995, 2.439, 0.672], [10.062, 5.607, 4.357], [4.716, 4.69, 0.402], [2.663, 2.268, 8.649], [4.206, 9.172, 4.497], [8.27, 9.727, 6.957], [7.789, 3.372, 7.145], [2.348, 4.415, 10.178], [8.213, 7.16, 2.813], [0.983, 2.246, 10.769], [6.189, 10.387, 8.598], [11.083, 1.924, 1.454], [1.3, 6.721, 0.419], [8.23, 10.311, 4.281], [6.438, 6.577, 1.002], [3.605, 2.394, 11.17], [5.551, 6.456, 10.12], [10.224, 3.506, 11.058], [8.204, 9.847, 9.716], [6.13, 4.276, 5.433], [3.417, 5.469, 3.294], [5.623, 3.483, 9.828], [0.476, 0.671, 6.553], [3.023, 0.538, 6.58], [0.809, 6.029, 2.846], [10.058, 2.695, 5.977], [6.428, 9.046, 2.077], [0.594, 5.828, 8.833], [9.965, 4.32, 8.227], [9.323, 8.064, 5.274], [2.144, 9.507, 2.792], [7.075, 7.809, 8.361], [3.945, 7.197, 0.518], [6.656, 8.584, 5.366], [6.339, 5.409, 7.906], [9.701, 0.129, 5.664], [3.187, 5.42, 8.001], [9.341, 3.552, 2.68], [5.666, 7.078, 3.482]], "Si": [[11.528, 2.987, 0.199], [6.769, 7.484, 2.299], [9.517, 2.062, 2.07], [5.002, 3.253, 11.265], [8.575, 0.306, 4.486], [5.156, 6.207, 0.1], [1.752, 0.11, 5.625], [11.255, 5.171, 7.69], [2.578, 10.232, 1.374], [7.114, 4.808, 6.601], [5.743, 10.221, 1.226], [9.591, 6.512, 5.585], [5.288, 8.006, 4.802], [2.579, 9.165, 4.292], [3.322, 2.009, 7.175], [9.349, 3.038, 7.471], [2.072, 6.113, 3.827], [2.522, 7.607, 11.445], [6.812, 10.668, 10.106], [8.154, 9.173, 5.425], [6.873, 6.416, 9.171], [7.48, 9.366, 8.306], [7.006, 1.204, 0.536], [2.39, 2.773, 10.182], [10.531, 1.139, 6.547], [1.405, 3.807, 5.601], [0.424, 5.708, 1.294], [2.171, 5.713, 9.248]], "Zn": [[1.034, 0.995, 2.512], [6.24, 2.164, 5.966], [9.295, 5.68, 2.543], [4.755, 4.194, 8.361], [10.44, 3.71, 4.266], [3.047, 6.444, 6.429], [4.966, 5.278, 4.306], [9.454, 5.19, 10.968]]}}, "run_times": ["melt and quench on the learned potential PET-MAD-S 1.6 (with VASP's single points, to correct its pressure), 6 runs (100 atoms): 5,535 to 5,880 s each on 4 vCPUs (AMD EPYC).", "r²SCAN+rVV10 relaxation in VASP, 6 runs (100 atoms): 511 to 3,012 s each on 16 vCPUs (AMD EPYC).", "r²SCAN response to a field in VASP, 4 runs (100 atoms): 1,295 to 1,739 s each on 16 vCPUs (AMD EPYC).", "r²SCAN response to a field in VASP (again, by damped steps, as the Born charges had missed their sum rule), 3 runs (100 atoms): 1,058 to 1,647 s each on 16 vCPUs (AMD EPYC, Intel Xeon).", "r²SCAN+rVV10 force constants in VASP, 4 runs (100 atoms): 1,351 to 2,055 s each on 16 vCPUs (AMD EPYC, Intel Xeon).", "r²SCAN+rVV10 elastic constants in VASP, 6 runs (100 atoms): 1,616 to 2,989 s each on 16 vCPUs (AMD EPYC).", "HSE06 levels in VASP, 4 runs (100 atoms): 176 to 262 s each on 16 vCPUs (AMD EPYC, Intel Xeon).", "r²SCAN optical spectrum in VASP, 4 runs (100 atoms): 420 to 949 s each on 16 vCPUs (AMD EPYC, Intel Xeon)."]}